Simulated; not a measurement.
{"material": "amorphous Hf₀.₉Si₀.₁O₂ on monolayer MoSe₂", "family": "amorphous insulators on monolayer channels", "design": {"channel": "MoSe2", "host": "Hf", "guest": "Si", "share": 0.1, "nitrogen": 0}, "what": "one periodic stack of amorphous Hf₀.₉Si₀.₁O₂ and monolayer MoSe₂, with two interfaces", "formula": "Hf36Mo12H8O84Se24Si4", "method": "A stack is periodic, with one perfect trigonal prismatic sheet of 12 formula units between the two faces of a film of the insulator. The film was melted and quenched alone by the learned potential PET-MAD, with every mass set to 25 u, and four hydrogens on each face, which extra anions balance (two H₂O in an oxide). Restraints kept it within 21 Å, the anions apart, and each hydrogen on an anion near its face. That potential, with D3's dispersion, laid the sheet on the film and set the stack's height. Then r²SCAN+rVV10 relaxed its atoms for up to about eight steps at Γ, and r²SCAN at one other k-point lined up the sheet and the film's middle by the potentials at their atoms. The insulator's edges are medians over 6 cells of the glass alone, which PET-MAD quenched and r²SCAN relaxed. They are from PBE0 with 1/ε∞ of exact exchange, in one snapshot of PET-MAD's zero-point and 300 K vibrations. The sheet is cut from the 2H crystal, as r²SCAN+rVV10 relaxes that. Its edges are the free sheet's in HSE06, each moved as spin–orbit coupling moves r²SCAN's. The code is our DFT code, but for the crystal, the spin–orbit shifts and the glass's ε∞, which are VASP's.", "check_against_measurements": {"summary": "This method failed its check, against 20 barriers for holes by photoemission on MoS₂ and WS₂ of one or more layers. A change of insulator was 1.31 eV off (root mean square), where 0.5 was allowed and predicting no change gives 1.28. The values were 1.0 eV off, and the worst, one each of TiO₂ and ZnO, 2.5 eV. Three changes of channel on silica were 0.95 eV off, against 0.57. Six conduction edges by internal photoemission were from 0.4 eV too low to 1.4 eV too high. These figures are from before hydrogen was tethered to the anions in the melt. The channel's gap, which the barrier for electrons subtracts, is unchecked, as are the density, the permittivity and the bonds.", "properties": {}}, "caveats": ["The barriers rest on the dipoles of the film's faces, which the potential and the assumed amount of hydrogen set, and the standard errors leave that out. The potential feels no long-range field, and nothing keeps a film unpolarised. So a stack's barriers are for the film's middle, between faces whose own can differ by 2 eV. An insulator that is grown on a sheet may meet it quite differently, and its screening of the sheet's gap isn't included.", "A stack has a gap if r²SCAN gives it over 0.3 eV at its one k-point. The others are averaged in, and the mean is unsound if they are the majority.", "By our own rule, a cell is partly crystallised if its cations' strongest Bragg peak is over half a perfect crystal's. Glassy ones have 0.15 to 0.4 of it, and some lie between.", "The hybrid's gaps of these glasses can miss those of real films by about 2 eV either way. Silica's is 9.9 eV against a measured 8.9 (Afanas'ev and Stesmans, 2000).", "The quick quench leaves defects in some films, such as molecules of water, or silicon with under four anions."], "this_stack": {"electron_barrier_ev": 2.54, "hole_barrier_ev": 2.139, "r2scan_gap_at_one_k_point_ev": 1.987}, "mean_of_all_stacks": {"electron_barrier_ev": 2.058, "hole_barrier_ev": 2.623, "percent_with_a_gap": 100.0}, "partly_crystallised": false, "strongest_bragg_peak_of_the_cations": 0.355, "closest_pair_across_without_hydrogen": {"atoms": "Se–O", "angstrom": 3.03}, "hydrogens_on_no_anion": 0, "oxygens_with_two_or_more_hydrogens": 0, "silicons_with_under_four_anions": 0, "quench_ps": 13.8, "structure_from_learned_potential": {"lattice_angstrom": [[11.46, 0.0, 0.0], [-5.73, 9.924, 0.0], [0.0, 0.0, 24.17]], "sites_fractional": [["Mo", 0.1827, 0.6847, 0.0612], ["Se", 0.8495, 0.3519, 0.9926], ["Se", 0.8513, 0.3539, 0.1296], ["Mo", 0.3497, 0.0189, 0.0607], ["Se", 0.0167, 0.6847, 0.9923], ["Se", 0.0159, 0.6851, 0.1292], ["Mo", 0.1818, 0.1835, 0.0597], ["Se", 0.8491, 0.8519, 0.9927], ["Se", 0.851, 0.8516, 0.1302], ["Mo", 0.3491, 0.5186, 0.0614], ["Se", 0.0148, 0.1842, 0.9921], ["Se", 0.0182, 0.1863, 0.1292], ["Mo", 0.5161, 0.8532, 0.0632], ["Se", 0.1842, 0.5195, 0.992], ["Se", 0.1826, 0.518, 0.1299], ["Mo", 0.5166, 0.3517, 0.0604], ["Se", 0.1829, 0.0173, 0.9915], ["Se", 0.1827, 0.0187, 0.1287], ["Mo", 0.6842, 0.6859, 0.0618], ["Se", 0.3499, 0.3533, 0.9924], ["Se", 0.3477, 0.3485, 0.1276], ["Mo", 0.8512, 0.0183, 0.062], ["Se", 0.5172, 0.6883, 0.9951], ["Se", 0.516, 0.6845, 0.1304], ["Mo", 0.6835, 0.1875, 0.062], ["Se", 0.3504, 0.8516, 0.9934], ["Se", 0.3475, 0.8523, 0.1303], ["Mo", 0.8496, 0.5189, 0.0607], ["Se", 0.5176, 0.1855, 0.9924], ["Se", 0.5151, 0.1856, 0.1295], ["Mo", 0.016, 0.8513, 0.0605], ["Se", 0.683, 0.5201, 0.9922], ["Se", 0.6822, 0.5174, 0.1295], ["Mo", 0.0168, 0.3522, 0.0607], ["Se", 0.6848, 0.0211, 0.9956], ["Se", 0.6845, 0.0207, 0.1308], ["Hf", 0.4235, 0.1354, 0.3305], ["O", 0.2641, 0.5464, 0.804], ["O", 0.1476, 0.4893, 0.488], ["Hf", 0.488, 0.4429, 0.8386], ["O", 0.2652, 0.2299, 0.659], ["Hf", 0.2673, 0.4511, 0.7301], ["O", 0.5988, 0.1182, 0.561], ["O", 0.2993, 0.5777, 0.5805], ["O", 0.7739, 0.3256, 0.6439], ["O", 0.4198, 0.7124, 0.4612], ["Hf", 0.3186, 0.3997, 0.6007], ["O", 0.283, 0.8211, 0.7417], ["O", 0.4542, 0.0058, 0.6535], ["Hf", 0.8606, 0.8358, 0.423], ["Hf", 0.5362, 0.682, 0.4105], ["Si", 0.533, 0.9849, 0.5994], ["O", 0.4133, 0.0985, 0.8604], ["O", 0.4534, 0.5122, 0.3631], ["O", 0.3426, 0.1165, 0.7456], ["O", 0.1472, 0.2498, 0.5568], ["O", 0.1883, 0.7235, 0.3592], ["O", 0.2289, 0.5695, 0.2867], ["O", 0.9072, 0.1171, 0.6358], ["O", 0.7467, 0.6669, 0.7648], ["O", 0.1612, 0.3933, 0.649], ["O", 0.42, 0.9939, 0.3959], ["O", 0.958, 0.4855, 0.8155], ["O", 0.5009, 0.7914, 0.3464], ["Hf", 0.8515, 0.0947, 0.452], ["O", 0.9114, 0.8422, 0.6369], ["O", 0.698, 0.1472, 0.4399], ["O", 0.9784, 0.4751, 0.3334], ["Hf", 0.4909, 0.8873, 0.7173], ["O", 0.1254, 0.9799, 0.8027], ["Hf", 0.3984, 0.6968, 0.8516], ["O", 0.6167, 0.9405, 0.6427], ["Hf", 0.6074, 0.1918, 0.823], ["O", 0.2994, 0.0408, 0.5816], ["Si", 0.6909, 0.3302, 0.6957], ["O", 0.4639, 0.4746, 0.7622], ["O", 0.5459, 0.5327, 0.4623], ["Hf", 0.8284, 0.5407, 0.7979], ["O", 0.0624, 0.9554, 0.5535], ["O", 0.2116, 0.0475, 0.4545], ["O", 0.4648, 0.8465, 0.5621], ["O", 0.1949, 0.4926, 0.3821], ["O", 0.4989, 0.5625, 0.5655], ["O", 0.6398, 0.3956, 0.8365], ["Hf", 0.86, 0.8204, 0.5563], ["Hf", 0.619, 0.5606, 0.6985], ["O", 0.691, 0.9115, 0.4181], ["Hf", 0.9174, 0.8383, 0.7961], ["O", 0.7747, 0.4489, 0.5418], ["O", 0.0358, 0.6669, 0.6592], ["O", 0.8709, 0.9501, 0.493], ["Si", 0.1401, 0.5724, 0.3388], ["O", 0.405, 0.4541, 0.2429], ["O", 0.1905, 0.2923, 0.4425], ["O", 0.2605, 0.7672, 0.8461], ["O", 0.1382, 0.532, 0.7197], ["Hf", 0.1726, 0.5998, 0.6403], ["O", 0.6936, 0.5499, 0.6168], ["Hf", 0.5126, 0.7175, 0.6118], ["O", 0.5019, 0.0147, 0.7834], ["O", 0.8634, 0.6825, 0.862], ["Hf", 0.1324, 0.6335, 0.7856], ["Hf", 0.6918, 0.9604, 0.8196], ["O", 0.2162, 0.7556, 0.5852], ["O", 0.9575, 0.6922, 0.5613], ["O", 0.5128, 0.0283, 0.2982], ["O", 0.6393, 0.3158, 0.3578], ["O", 0.5115, 0.7857, 0.788], ["O", 0.7077, 0.8332, 0.5837], ["O", 0.7606, 0.143, 0.3409], ["Hf", 0.714, 0.2632, 0.5079], ["Hf", 0.3018, 0.4477, 0.309], ["O", 0.5513, 0.8748, 0.8863], ["O", 0.0052, 0.4631, 0.5949], ["O", 0.3258, 0.2756, 0.8605], ["O", 0.1799, 0.259, 0.3218], ["O", 0.7116, 0.6954, 0.3824], ["O", 0.8688, 0.2115, 0.5225], ["O", 0.9658, 0.0345, 0.3961], ["Hf", 0.9461, 0.6276, 0.4806], ["O", 0.9966, 0.7759, 0.4174], ["O", 0.4102, 0.3069, 0.5575], ["O", 0.7269, 0.1367, 0.8526], ["O", 0.9703, 0.2877, 0.4178], ["O", 0.3808, 0.7165, 0.6724], ["Hf", 0.1146, 0.8506, 0.6118], ["Hf", 0.8659, 0.5277, 0.6203], ["O", 0.1754, 0.9711, 0.6769], ["Si", 0.1284, 0.3925, 0.4369], ["Hf", 0.2942, 0.9546, 0.7973], ["O", 0.7065, 0.977, 0.7375], ["O", 0.7001, 0.2647, 0.7524], ["O", 0.8266, 0.9146, 0.8408], ["Hf", 0.1495, 0.0988, 0.7314], ["O", 0.4241, 0.2175, 0.2614], ["O", 0.1722, 0.2711, 0.7604], ["O", 0.7734, 0.4955, 0.7112], ["Hf", 0.1696, 0.1483, 0.3864], ["Hf", 0.2121, 0.8765, 0.4076], ["O", 0.3877, 0.2538, 0.3835], ["O", 0.5821, 0.3257, 0.4735], ["O", 0.5444, 0.309, 0.6794], ["Hf", 0.9991, 0.2765, 0.5914], ["Hf", 0.5941, 0.4703, 0.5351], ["O", 0.4236, 0.5084, 0.6672], ["Hf", 0.8023, 0.9331, 0.6684], ["Hf", 0.2259, 0.1244, 0.5301], ["Hf", 0.8244, 0.3264, 0.3736], ["O", 0.9452, 0.9686, 0.7318], ["Hf", 0.2827, 0.6851, 0.5161], ["Hf", 0.3713, 0.1334, 0.6581], ["O", 0.4822, 0.5865, 0.8775], ["O", 0.0056, 0.7153, 0.7778], ["O", 0.1588, 0.741, 0.4753], ["Hf", 0.5565, 0.4108, 0.4034], ["Hf", 0.5943, 0.9954, 0.3739], ["O", 0.2201, 0.0114, 0.3465], ["O", 0.6357, 0.7358, 0.6808], ["O", 0.856, 0.4444, 0.4434], ["O", 0.8008, 0.6862, 0.4886], ["H", 0.4582, 0.5267, 0.2186], ["H", 0.5741, 0.0657, 0.2674], ["H", 0.4209, 0.2933, 0.2456], ["H", 0.4192, 0.7589, 0.3249], ["H", 0.5685, 0.9247, 0.9203], ["H", 0.8021, 0.6741, 0.8909], ["H", 0.3715, 0.1532, 0.8695], ["H", 0.2416, 0.2455, 0.841]]}, "structure_after_r2scan": {"lattice_angstrom": [[11.46, 0.0, 0.0], [-5.73, 9.924, 0.0], [0.0, 0.0, 24.17]], "sites_fractional": [["Mo", 0.3145, 0.8004, 0.0581], ["Se", 0.9812, 0.4664, 0.9886], ["Se", 0.9832, 0.4662, 0.1264], ["Mo", 0.4817, 0.1365, 0.0599], ["Se", 0.1485, 0.8009, 0.9891], ["Se", 0.149, 0.7995, 0.1274], ["Mo", 0.3136, 0.2994, 0.0584], ["Se", 0.9822, 0.9657, 0.9895], ["Se", 0.9819, 0.9672, 0.1272], ["Mo", 0.4837, 0.6353, 0.0566], ["Se", 0.1484, 0.2989, 0.9886], ["Se", 0.1472, 0.3007, 0.1266], ["Mo", 0.6496, 0.9669, 0.0586], ["Se", 0.3158, 0.635, 0.988], ["Se", 0.3159, 0.6329, 0.1256], ["Mo", 0.651, 0.4665, 0.0585], ["Se", 0.3147, 0.1335, 0.9904], ["Se", 0.3135, 0.1341, 0.128], ["Mo", 0.8154, 0.8, 0.0588], ["Se", 0.4831, 0.4643, 0.99], ["Se", 0.4845, 0.4695, 0.1251], ["Mo", 0.9819, 0.1334, 0.0579], ["Se", 0.6519, 0.8017, 0.989], ["Se", 0.6478, 0.7992, 0.127], ["Mo", 0.8153, 0.2993, 0.0579], ["Se", 0.4823, 0.9721, 0.9923], ["Se", 0.4816, 0.967, 0.1276], ["Mo", 0.9833, 0.6337, 0.0582], ["Se", 0.648, 0.2992, 0.9895], ["Se", 0.6509, 0.3013, 0.1279], ["Mo", 0.1487, 0.9663, 0.0588], ["Se", 0.8161, 0.6335, 0.9904], ["Se", 0.8171, 0.6337, 0.1274], ["Mo", 0.1486, 0.4663, 0.0569], ["Se", 0.8149, 0.1322, 0.989], ["Se", 0.816, 0.1335, 0.127], ["Hf", 0.3878, 0.0966, 0.3367], ["O", 0.2382, 0.527, 0.8039], ["O", 0.1161, 0.4521, 0.4909], ["Hf", 0.4653, 0.4279, 0.8384], ["O", 0.2348, 0.2081, 0.6601], ["Hf", 0.2368, 0.4284, 0.7301], ["O", 0.5581, 0.0918, 0.5645], ["O", 0.2668, 0.5521, 0.5815], ["O", 0.7442, 0.2989, 0.6429], ["O", 0.3783, 0.6866, 0.4591], ["Hf", 0.2856, 0.3736, 0.6008], ["O", 0.2519, 0.7982, 0.7431], ["O", 0.4112, 0.9728, 0.6541], ["Hf", 0.8045, 0.789, 0.4244], ["Hf", 0.4843, 0.6349, 0.4107], ["Si", 0.4935, 0.9551, 0.6007], ["O", 0.386, 0.0796, 0.8611], ["O", 0.4074, 0.4725, 0.3588], ["O", 0.3116, 0.0932, 0.7448], ["O", 0.1123, 0.2233, 0.5583], ["O", 0.137, 0.6787, 0.3602], ["O", 0.1838, 0.5264, 0.2876], ["O", 0.8738, 0.0926, 0.6358], ["O", 0.717, 0.641, 0.763], ["O", 0.1284, 0.3695, 0.6494], ["O", 0.3718, 0.9449, 0.3993], ["O", 0.9299, 0.4628, 0.8171], ["O", 0.4552, 0.7479, 0.3457], ["Hf", 0.8083, 0.0572, 0.4497], ["O", 0.8779, 0.8151, 0.6374], ["O", 0.6431, 0.0942, 0.4484], ["O", 0.9352, 0.4274, 0.3341], ["Hf", 0.4585, 0.8614, 0.7185], ["O", 0.0948, 0.9553, 0.8025], ["Hf", 0.3698, 0.6756, 0.8531], ["O", 0.5808, 0.9154, 0.644], ["Hf", 0.5791, 0.1712, 0.8232], ["O", 0.2615, 0.0145, 0.5811], ["Si", 0.6622, 0.3055, 0.6949], ["O", 0.4342, 0.4515, 0.7618], ["O", 0.4816, 0.4847, 0.462], ["Hf", 0.7991, 0.5136, 0.7962], ["O", 0.0237, 0.9307, 0.5536], ["O", 0.1726, 0.0089, 0.456], ["O", 0.4305, 0.8187, 0.5623], ["O", 0.1545, 0.4526, 0.3842], ["O", 0.4666, 0.5379, 0.5648], ["O", 0.6122, 0.3754, 0.8365], ["Hf", 0.8215, 0.7901, 0.5578], ["Hf", 0.5885, 0.5374, 0.698], ["O", 0.6443, 0.8504, 0.418], ["Hf", 0.8878, 0.8129, 0.7947], ["O", 0.7451, 0.4226, 0.5415], ["O", 0.0041, 0.6441, 0.6592], ["O", 0.8255, 0.9127, 0.4923], ["Si", 0.0969, 0.5292, 0.3403], ["O", 0.3324, 0.3708, 0.2412], ["O", 0.1493, 0.2485, 0.4453], ["O", 0.233, 0.7475, 0.8473], ["O", 0.1053, 0.5083, 0.7208], ["Hf", 0.1405, 0.5765, 0.6416], ["O", 0.6619, 0.5273, 0.6151], ["Hf", 0.4791, 0.69, 0.6128], ["O", 0.4734, 0.9965, 0.7821], ["O", 0.8312, 0.6574, 0.8593], ["Hf", 0.1042, 0.6115, 0.7871], ["Hf", 0.6633, 0.9367, 0.8199], ["O", 0.1825, 0.7306, 0.5847], ["O", 0.9236, 0.6674, 0.5612], ["O", 0.4938, 0.0008, 0.3063], ["O", 0.6006, 0.2728, 0.3602], ["O", 0.4817, 0.7644, 0.7886], ["O", 0.6744, 0.81, 0.5856], ["O", 0.7324, 0.0893, 0.3592], ["Hf", 0.6783, 0.2295, 0.5106], ["Hf", 0.252, 0.3992, 0.3074], ["O", 0.5242, 0.8531, 0.8875], ["O", 0.9745, 0.4416, 0.5944], ["O", 0.3034, 0.2637, 0.8628], ["O", 0.1277, 0.2146, 0.3251], ["O", 0.6582, 0.6255, 0.3875], ["O", 0.8322, 0.1822, 0.5232], ["O", 0.9221, 0.9879, 0.3968], ["Hf", 0.9004, 0.5877, 0.4834], ["O", 0.9476, 0.7366, 0.4214], ["O", 0.376, 0.2793, 0.5582], ["O", 0.6945, 0.112, 0.8529], ["O", 0.9333, 0.2514, 0.4216], ["O", 0.3472, 0.689, 0.6737], ["Hf", 0.0805, 0.8278, 0.612], ["Hf", 0.8349, 0.5041, 0.6204], ["O", 0.1425, 0.9496, 0.6766], ["Si", 0.0921, 0.3537, 0.4399], ["Hf", 0.266, 0.9345, 0.7977], ["O", 0.6765, 0.9535, 0.7379], ["O", 0.6768, 0.2502, 0.7535], ["O", 0.795, 0.8866, 0.84], ["Hf", 0.1188, 0.0766, 0.7321], ["O", 0.3831, 0.1592, 0.2636], ["O", 0.1421, 0.2496, 0.7613], ["O", 0.7444, 0.472, 0.7083], ["Hf", 0.1263, 0.1044, 0.3877], ["Hf", 0.163, 0.8329, 0.4094], ["O", 0.3501, 0.2207, 0.3832], ["O", 0.5541, 0.3046, 0.4728], ["O", 0.5148, 0.2819, 0.6788], ["Hf", 0.9657, 0.2525, 0.5916], ["Hf", 0.5605, 0.4453, 0.534], ["O", 0.3932, 0.4852, 0.6663], ["Hf", 0.7697, 0.9101, 0.6692], ["Hf", 0.1878, 0.0971, 0.5295], ["Hf", 0.7851, 0.286, 0.3771], ["O", 0.9145, 0.9452, 0.7313], ["Hf", 0.2451, 0.6541, 0.5174], ["Hf", 0.3391, 0.1097, 0.6571], ["O", 0.4668, 0.5767, 0.8762], ["O", 0.9751, 0.689, 0.7764], ["O", 0.1113, 0.6963, 0.4759], ["Hf", 0.5217, 0.3841, 0.4022], ["Hf", 0.5455, 0.9432, 0.3812], ["O", 0.1799, 0.9718, 0.3492], ["O", 0.603, 0.7119, 0.6816], ["O", 0.8198, 0.4041, 0.4443], ["O", 0.7466, 0.6429, 0.4925], ["H", 0.4056, 0.4276, 0.2171], ["H", 0.5577, 0.0394, 0.2766], ["H", 0.3551, 0.2195, 0.2482], ["H", 0.3784, 0.7177, 0.3214], ["H", 0.52, 0.9204, 0.9102], ["H", 0.766, 0.6514, 0.886], ["H", 0.3457, 0.1354, 0.8708], ["H", 0.2162, 0.2331, 0.8459]]}, "definitions": "The barrier for holes is the channel's valence edge less the insulator's, and that for electrons is the insulator's conduction edge less the channel's. By our own rule, the glass's valence edge passes over one filled level for every 20 anions, which in oxides usually puts it 0.2 to 0.7 eV under the highest, and with nitrogen can put it further. Its conduction edge passes over up to as many empty levels that are spread over fewer than ten atoms.", "run_times": ["r²SCAN and HSE06 on the channel in our DFT code, 2 runs (3 to 12 atoms): 10 to 58 s each on 16 vCPUs (AMD EPYC).", "melt, quench and vibrations of the glass with PET-MAD, 6 runs (99 atoms): 1,576 to 2,757 s each on 4 vCPUs (AMD EPYC).", "r²SCAN relaxation of the glass in our DFT code, 6 runs (99 atoms): 158 to 299 s each on 16 vCPUs (AMD EPYC, Intel Xeon).", "levels of the glass in our DFT code, once with HSE06 and twice with dielectric-dependent PBE0, 6 runs (99 atoms): 419 to 753 s each on 16 vCPUs (AMD EPYC, Intel Xeon).", "melt and quench of the film with PET-MAD, 16 runs (132 atoms): 830 to 1,833 s each on 4 vCPUs (AMD EPYC, Intel Xeon).", "relaxation of the sheet on the film with PET-MAD and D3, 16 runs (168 atoms): 547 to 897 s each on 4 vCPUs (AMD EPYC).", "r²SCAN+rVV10 relaxation of the stack in our DFT code, 16 runs (168 atoms): 97 to 411 s each on 16 vCPUs (AMD EPYC, Intel Xeon)."]}